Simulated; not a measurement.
{"formula": "Cs6AgBr5", "space_group": "C2/m", "property": "band gap", "method": {"name": "HSE06, without phonons or spin–orbit coupling, but for the values that name the coupling", "program": "dft", "known_error": "In our tests on 80 compounds of Cu or Ag, HSE06 missed the measured gap by 0.35 eV on average, and was usually too narrow."}, "notes": ["HSE06's band edges were sought on its k-mesh, at points where the ground state's bands lie at or near their edges, and where its own levels pointed to a narrower gap. So a place that symmetry doesn't fix is usually taken from those bands, and is only rough.", "Coordinates of k are in the reciprocal axes of the conventional cell."], "values": {"band_gap_eV": 3.11, "gap_type": "indirect, but nearly direct", "valence_top_at": "near k = (0.39, 0.94, −0.16)", "conduction_bottom_at": "zone-boundary point k = (0, 0, 0.5)", "least_direct_gap_eV": 3.14, "least_direct_gap_at": "zone-boundary point k = (0, 0, 0.5)", "band_gap_with_spin_orbit_eV": 3.1}, "structure": {"cell": {"a": 8.889, "b": 15.398, "c": 8.888, "beta": 109.47}, "sites": [["Cs", "4i", 0.2551, 0, 0.7477], ["Cs", "8j", 0.2459, 0.3304, 0.7467], ["Ag", "2a", 0, 0, 0], ["Br", "2d", 0, 0.5, 0.5], ["Br", "4g", 0, 0.3329, 0], ["Br", "4h", 0, 0.1646, 0.5]], "relaxed_in": "r²SCAN+rVV10", "starting_structure": "a calculated one from the Alexandria database"}, "ground_state": {"method": "r²SCAN+rVV10", "program": "dft", "energy_above_hull_meV_per_atom": 78, "band_gap_eV": 2.81, "magnetic_order": "none"}, "notes_on_the_results": {"notes": ["The gap with spin–orbit coupling is HSE06's, less the 0.01 eV that the coupling takes from the gap in r²SCAN on this structure."]}, "run_times": {"this_property": ["HSE06 single point with band energies (12 atoms, 3×3×3 k-mesh, bands at 7 k-points): 24 s on 32 vCPUs (Intel Xeon).", "r²SCAN single point, 2 runs (12 atoms): 20 s (3×3×3 k-mesh) and 48 s (80 k-points) on 4 vCPUs (Intel Xeon).", "r²SCAN single point with band energies, 2 runs (12 atoms, 3×3×3 k-mesh): 16 s (bands at 54 k-points) and 22 s (bands at 51 k-points) on 16 vCPUs (Intel Xeon).", "r²SCAN single point with band energies (12 atoms, 3×3×3 k-mesh, bands at 15 k-points): 30 s on 4 vCPUs (Intel Xeon).", "r²SCAN+SOC single point with band energies (12 atoms, 3×3×3 k-mesh, with a search for the band edges over many further k-points): 26 s on 16 vCPUs (Intel Xeon).", "Together these used 36 vCPU-minutes.", "Of these, the runs added for a study of the band edges with spin–orbit coupling (methods run: r²SCAN, r²SCAN+SOC) used 24 vCPU-minutes.", "A calculation may also rest on runs that weren't added for it."]}}